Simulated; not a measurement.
{"pair": "N–Tc", "atomic_numbers": [7, 43], "series": ["Short-range repulsion between N and another atom", "Short-range repulsion between Tc and another atom"], "about": "The energy of two neutral atoms as they're pushed together, over that of the separate atoms in the same method. It sets how an ion scatters and slows in plasma etching, sputtering and implantation. Each value is that of the lowest electronic state found with the nuclei at rest. A real collision can be too fast to stay in that state, and can eject electrons, and in a solid the neighbours change the last few eV.", "method": "All-electron calculations in PySCF, spin-unrestricted, with scalar relativity (spin-free X2C), Gaussian nuclei, density fitting and no spin–orbit coupling. The basis is Dyall's uncontracted all-electron triple-zeta one, to which we added even-tempered diffuse functions, and d and f functions in its gaps. It has no counterpoise correction. Of the functionals, r²SCAN is the main one, and only ωB97M-V has a term for dispersion.", "search": "At each distance r²SCAN searched the spins and the numbers of filled σ, π, δ and φ orbitals, in the like double-zeta basis, with real orbitals and the symmetry C2v. It moved one electron at a time, tried the neighbouring distances' configurations and orbitals, and tried opposite spins on the two atoms. The other methods ranked up to twelve of its configurations within 2 eV of its lowest, in that basis. Its own lowest few and each of theirs were then run in the triple-zeta basis, where each method gives its lowest. They all start from r²SCAN's orbitals, so they can miss a state that it puts higher or lacks, as where Hartree–Fock would part the two spins further, or slide into another of the same symmetry. No solution's stability was tested, so one may be a saddle point, and too high. For each free atom, up to eight within 2 eV were run in every method. A d-block atom was also run from every high-spin filling of its s and d orbitals, and of their hybrids. Under about 100 eV, Hartree–Fock then made a like search of its own for the pair, and gives the lower of its two results. MP2 and CCSD(T) weren't run on that search's states. Since r²SCAN doesn't keep Tc's d⁵s², every method, with MP2 and CCSD(T), was also run under about 15 eV from the free atoms' Hartree–Fock orbitals, with Tc in that state and any spins opposed, and gives its lowest result.", "correlated_methods": "CCSD(T) is unrestricted MP2 in the triple-zeta basis, plus the difference between CCSD(T) and MP2 in the double-zeta one, without its highest empty orbitals. For the pair it's the lowest over the configurations that are lowest in r²SCAN, ωB97M-V or MP2. A run with an amplitude over 0.6 has broken down, and isn't counted, for the pair or for an atom. CCSD(T) also needs the same Hartree–Fock determinant in both bases. So under 100 eV it isn't given where a jump in the difference between their MP2 correlation energies suggests otherwise, as at about 0.2% of points. MP2 and CCSD(T) correlate the outer 30 of the 50 electrons, and are given only at distances where a gap still lies between those and the rest. In MP2 tests of four heavy pairs that freeze shallow shells, that raised the repulsion by up to 4% at 20 to 110 eV, and by up to 16% at a few eV.", "formulas": "ZBL, Kr–C and Molière aren't calculations of this pair. They're the general screened Coulomb formulas that simulators of sputtering and implantation use, with the last two on Firsov's screening length, as in SDTrimSP's manual (Mutzke et al., report IPP 2019-02).", "numerical_checks": "A sample of 89 pairs was searched again, about twice as widely. Atoms with open d shells are the hardest to search, and there is one such atom in 39 of those pairs, and two in 14. Of the sample's 1845 distances, the second search was over 0.05 eV lower at 5 (at worst by 0.08 eV, for Mg–La at 2.2 Å, or 4% of its energy of 2.11 eV), and the first at 4 (at worst by 0.12 eV, for Br–Zr at 2 Å, or 7.1% of its energy of -1.67 eV). At 24 test geometries of 12 pairs, a much finer grid, exact integrals on the same density, and dropping fewer nearly dependent functions each moved r²SCAN's repulsion by at most 0.004 eV, and at most 0.7%.", "lab_check": "This sort of pair hasn't been checked against measurements, which we have only for pairs of noble gases. Pairs of noble gases missed our check against 26 curves of 14 pairs, which were fitted to the scattering of fast beams between 1954 and 1974, and mostly come from one review (Leonas, Sov. Phys. Usp. 15, 266 (1973)). At the middles of those curves, from 0.4 to 78 eV, r²SCAN's closest approach is off by a mean 5.4% (the mark was 5%, the signed mean is +3.7% and the worst 13%), CCSD(T)'s by 5.4% and the ZBL formula's by 9.7%. In its changes between pairs, of a mean 0.61 Å, r²SCAN is off by 21% (the mark was a third), with the right sign in 219 of the 222 over 0.1 Å.", "doubts": ["Some of these results are doubtful; see the notes after them."], "free_atoms_in_r²SCAN": {"N": {"spin": 3, "highest_filled_level_eV": -8.89}, "Tc": {"spin": 5, "highest_filled_level_eV": -3.62}}, "energies_eV": [{"distance_Å": 0.15, "r²SCAN": 9895.0, "LDA": 9885.2, "PBE0": 9892.7, "ωB97M-V": 9894.7, "Hartree–Fock": 9899.7, "ZBL": 10083.3, "Kr–C": 9977.8, "Molière": 9574.0}, {"distance_Å": 0.2, "r²SCAN": 5828.2, "LDA": 5817.4, "PBE0": 5827.4, "ωB97M-V": 5829.2, "Hartree–Fock": 5839.5, "ZBL": 5802.1, "Kr–C": 5768.7, "Molière": 5578.8}, {"distance_Å": 0.25, "r²SCAN": 3681.1, "LDA": 3672.1, "PBE0": 3680.2, "ωB97M-V": 3681.7, "Hartree–Fock": 3691.4, "ZBL": 3625.4, "Kr–C": 3637.8, "Molière": 3577.0}, {"distance_Å": 0.3, "r²SCAN": 2410.4, "LDA": 2402.8, "PBE0": 2409.5, "ωB97M-V": 2410.6, "Hartree–Fock": 2418.3, "MP2": 2412.3, "CCSD(T)": 2413.5, "ZBL": 2394.4, "Kr–C": 2426.5, "Molière": 2447.1}, {"distance_Å": 0.35, "r²SCAN": 1635.2, "LDA": 1628.5, "PBE0": 1634.4, "ωB97M-V": 1635.3, "Hartree–Fock": 1642.0, "MP2": 1636.1, "CCSD(T)": 1637.2, "ZBL": 1647.4, "Kr–C": 1683.9, "Molière": 1752.7}, {"distance_Å": 0.4, "r²SCAN": 1148.7, "LDA": 1142.5, "PBE0": 1148.0, "ωB97M-V": 1148.8, "Hartree–Fock": 1154.9, "MP2": 1149.2, "CCSD(T)": 1150.2, "ZBL": 1170.2, "Kr–C": 1203.9, "Molière": 1297.7}, {"distance_Å": 0.45, "r²SCAN": 832.5, "LDA": 826.7, "PBE0": 831.8, "ωB97M-V": 832.7, "Hartree–Fock": 838.4, "MP2": 833.0, "CCSD(T)": 833.9, "ZBL": 853.0, "Kr–C": 881.3, "Molière": 984.6}, {"distance_Å": 0.5, "r²SCAN": 617.7, "LDA": 612.3, "PBE0": 617.1, "ωB97M-V": 617.9, "Hartree–Fock": 623.4, "MP2": 618.1, "CCSD(T)": 619.0, "ZBL": 635.1, "Kr–C": 657.8, "Molière": 760.9}, {"distance_Å": 0.6, "r²SCAN": 349.5, "LDA": 344.7, "PBE0": 348.9, "ωB97M-V": 349.5, "Hartree–Fock": 355.1, "MP2": 349.9, "CCSD(T)": 350.7, "ZBL": 370.4, "Kr–C": 384.2, "Molière": 472.5}, {"distance_Å": 0.7, "r²SCAN": 194.9, "LDA": 191.0, "PBE0": 194.4, "ωB97M-V": 194.8, "Hartree–Fock": 200.5, "MP2": 194.8, "CCSD(T)": 196.0, "ZBL": 227.5, "Kr–C": 235.7, "Molière": 304.0}, {"distance_Å": 0.8, "r²SCAN": 106.1, "LDA": 102.7, "PBE0": 105.5, "ωB97M-V": 105.7, "Hartree–Fock": 110.8, "MP2": 105.9, "CCSD(T)": 107.0, "ZBL": 145.2, "Kr–C": 150.3, "Molière": 200.3}, {"distance_Å": 0.9, "r²SCAN": 56.8, "LDA": 53.72, "PBE0": 56.19, "ωB97M-V": 56.23, "Hartree–Fock": 60.96, "MP2": 56.48, "CCSD(T)": 57.55, "ZBL": 95.42, "Kr–C": 98.72, "Molière": 134.3}, {"distance_Å": 1.0, "r²SCAN": 29.13, "LDA": 26.47, "PBE0": 28.72, "ωB97M-V": 28.73, "Hartree–Fock": 33.34, "MP2": 28.97, "CCSD(T)": 29.99, "ZBL": 64.23, "Kr–C": 66.37, "Molière": 91.17}, {"distance_Å": 1.1, "r²SCAN": 13.32, "LDA": 10.97, "PBE0": 12.99, "ωB97M-V": 13.17, "Hartree–Fock": 17.89, "MP2": 13.37, "CCSD(T)": 14.14, "ZBL": 44.1, "Kr–C": 45.44, "Molière": 62.55}, {"distance_Å": 1.2, "r²SCAN": 4.231, "LDA": 1.903, "PBE0": 3.979, "ωB97M-V": 4.15, "Hartree–Fock": 9.239, "MP2": 4.128, "CCSD(T)": 5.003, "ZBL": 30.8, "Kr–C": 31.57, "Molière": 43.28}, {"distance_Å": 1.3, "r²SCAN": -0.928, "LDA": -3.246, "PBE0": -1.084, "ωB97M-V": -0.911, "Hartree–Fock": 4.543, "MP2": -1.239, "CCSD(T)": -0.224, "ZBL": 21.84, "Kr–C": 22.19, "Molière": 30.16}, {"distance_Å": 1.4, "r²SCAN": -3.666, "LDA": -5.97, "PBE0": -3.721, "ωB97M-V": -3.53, "Hartree–Fock": 2.241, "MP2": -4.231, "CCSD(T)": -3.042, "ZBL": 15.7, "Kr–C": 15.74, "Molière": 21.14}], "closest_approach": {"about": "The turning point of a head-on collision with that energy in the centre-of-mass frame, by interpolating each method's energies.", "values": [{"energy_eV": 1, "distance_Å": {"r²SCAN": 1.255, "LDA": 1.214, "PBE0": 1.251, "ωB97M-V": 1.254, "MP2": 1.251, "CCSD(T)": 1.271, "ZBL": 2.408, "Kr–C": 2.265, "Molière": 2.307}, "formulas'_errors_in_%_of_r²SCAN's_distance": {"ZBL": 91.8, "Kr–C": 80.5, "Molière": 83.8}, "of_the_methods_but_Hartree–Fock": {"spread_in_%_of_r²SCAN's_distance": 4.5, "against_ZBL": "all stop the atoms closer together"}}, {"energy_eV": 3, "distance_Å": {"r²SCAN": 1.219, "LDA": 1.184, "PBE0": 1.215, "ωB97M-V": 1.218, "Hartree–Fock": 1.359, "MP2": 1.217, "CCSD(T)": 1.232, "ZBL": 1.967, "Kr–C": 1.91, "Molière": 1.972}, "formulas'_errors_in_%_of_r²SCAN's_distance": {"ZBL": 61.3, "Kr–C": 56.7, "Molière": 61.8}, "of_the_methods_but_Hartree–Fock": {"spread_in_%_of_r²SCAN's_distance": 3.9, "against_ZBL": "all stop the atoms closer together"}}, {"energy_eV": 10, "distance_Å": {"r²SCAN": 1.13, "LDA": 1.108, "PBE0": 1.127, "ωB97M-V": 1.129, "Hartree–Fock": 1.188, "MP2": 1.131, "CCSD(T)": 1.139, "ZBL": 1.543, "Kr–C": 1.536, "Molière": 1.615}, "formulas'_errors_in_%_of_r²SCAN's_distance": {"ZBL": 36.5, "Kr–C": 35.8, "Molière": 42.9}, "of_the_methods_but_Hartree–Fock": {"spread_in_%_of_r²SCAN's_distance": 2.7, "against_ZBL": "all stop the atoms closer together"}}, {"energy_eV": 30, "distance_Å": {"r²SCAN": 0.996, "LDA": 0.983, "PBE0": 0.994, "ωB97M-V": 0.994, "Hartree–Fock": 1.017, "MP2": 0.995, "CCSD(T)": 1.0, "ZBL": 1.208, "Kr–C": 1.214, "Molière": 1.301}, "formulas'_errors_in_%_of_r²SCAN's_distance": {"ZBL": 21.3, "Kr–C": 21.9, "Molière": 30.7}, "of_the_methods_but_Hartree–Fock": {"spread_in_%_of_r²SCAN's_distance": 1.7, "against_ZBL": "all stop the atoms closer together"}}, {"energy_eV": 100, "distance_Å": {"r²SCAN": 0.81, "LDA": 0.804, "PBE0": 0.809, "ωB97M-V": 0.809, "Hartree–Fock": 0.817, "MP2": 0.809, "CCSD(T)": 0.811, "ZBL": 0.889, "Kr–C": 0.897, "Molière": 0.976}, "formulas'_errors_in_%_of_r²SCAN's_distance": {"ZBL": 9.7, "Kr–C": 10.8, "Molière": 20.5}, "of_the_methods_but_Hartree–Fock": {"spread_in_%_of_r²SCAN's_distance": 0.8, "against_ZBL": "all stop the atoms closer together"}}, {"energy_eV": 300, "distance_Å": {"r²SCAN": 0.627, "LDA": 0.624, "PBE0": 0.626, "ωB97M-V": 0.627, "Hartree–Fock": 0.63, "MP2": 0.627, "CCSD(T)": 0.627, "ZBL": 0.642, "Kr–C": 0.65, "Molière": 0.703}, "formulas'_errors_in_%_of_r²SCAN's_distance": {"ZBL": 2.5, "Kr–C": 3.7, "Molière": 12.2}, "of_the_methods_but_Hartree–Fock": {"spread_in_%_of_r²SCAN's_distance": 0.5, "against_ZBL": "all stop the atoms closer together"}}, {"energy_eV": 1000, "distance_Å": {"r²SCAN": 0.421, "LDA": 0.4201, "PBE0": 0.4209, "ωB97M-V": 0.421, "Hartree–Fock": 0.422, "MP2": 0.4211, "CCSD(T)": 0.4212, "ZBL": 0.4244, "Kr–C": 0.4293, "Molière": 0.4471}, "formulas'_errors_in_%_of_r²SCAN's_distance": {"ZBL": 0.8, "Kr–C": 2.0, "Molière": 6.2}, "of_the_methods_but_Hartree–Fock": {"spread_in_%_of_r²SCAN's_distance": 0.3, "against_ZBL": "all stop the atoms closer together"}}, {"energy_eV": 3000, "distance_Å": {"r²SCAN": 0.2736, "LDA": 0.2733, "PBE0": 0.2736, "ωB97M-V": 0.2737, "Hartree–Fock": 0.274, "ZBL": 0.2721, "Kr–C": 0.2731, "Molière": 0.2723}, "formulas'_errors_in_%_of_r²SCAN's_distance": {"ZBL": -0.6, "Kr–C": -0.2, "Molière": -0.5}, "of_the_methods_but_Hartree–Fock": {"spread_in_%_of_r²SCAN's_distance": 0.1, "against_ZBL": "all stop the atoms farther apart"}}]}, "momentum_transfer_cross_section": {"about": "The classical scattering integral of 1 − cos θ over the impact area, at that energy in the centre-of-mass frame, by our own quadrature. A calculated curve counts only where it's positive, so the pair's attraction is left out. The nuclear stopping is the energy that the moving atom loses to one at rest, integrated over the impact area, and so is that area times half its loss in a head-on collision. It's for the elements' mean masses, and leaves out electronic stopping.", "values": [{"energy_eV": 100, "area_Å²": {"r²SCAN": 2.38, "LDA": 2.35, "PBE0": 2.38, "ωB97M-V": 2.38, "MP2": 2.38, "CCSD(T)": 2.39, "ZBL": 3.02, "Kr–C": 3.07, "Molière": 3.61}, "formulas'_errors_in_%_of_r²SCAN's_area": {"ZBL": 26.5, "Kr–C": 28.9, "Molière": 51.4}, "nuclear_stopping": {"N on Tc": {"energy_in_the_laboratory_eV": 114, "eV_Å²": {"r²SCAN": 59.7, "ZBL": 75.5}}, "Tc on N": {"energy_in_the_laboratory_eV": 799, "eV_Å²": {"r²SCAN": 417.0, "ZBL": 528.0}}}}, {"energy_eV": 300, "area_Å²": {"r²SCAN": 1.5, "LDA": 1.49, "PBE0": 1.5, "ωB97M-V": 1.5, "MP2": 1.5, "CCSD(T)": 1.5, "ZBL": 1.64, "Kr–C": 1.67, "Molière": 1.98}, "formulas'_errors_in_%_of_r²SCAN's_area": {"ZBL": 9.1, "Kr–C": 11.6, "Molière": 32.3}, "nuclear_stopping": {"N on Tc": {"energy_in_the_laboratory_eV": 343, "eV_Å²": {"r²SCAN": 113.0, "ZBL": 123.0}}, "Tc on N": {"energy_in_the_laboratory_eV": 2397, "eV_Å²": {"r²SCAN": 788.0, "ZBL": 860.0}}}}, {"energy_eV": 1000, "area_Å²": {"r²SCAN": 0.745, "LDA": 0.741, "PBE0": 0.744, "ωB97M-V": 0.745, "MP2": 0.745, "CCSD(T)": 0.746, "ZBL": 0.754, "Kr–C": 0.773, "Molière": 0.874}, "formulas'_errors_in_%_of_r²SCAN's_area": {"ZBL": 1.2, "Kr–C": 3.7, "Molière": 17.3}, "nuclear_stopping": {"N on Tc": {"energy_in_the_laboratory_eV": 1143, "eV_Å²": {"r²SCAN": 186.0, "ZBL": 189.0}}, "Tc on N": {"energy_in_the_laboratory_eV": 7990, "eV_Å²": {"r²SCAN": 1300.0, "ZBL": 1320.0}}}}, {"energy_eV": 3000, "area_Å²": {"r²SCAN": 0.332, "LDA": 0.331, "PBE0": 0.332, "ωB97M-V": 0.332, "ZBL": 0.331, "Kr–C": 0.336, "Molière": 0.35}, "formulas'_errors_in_%_of_r²SCAN's_area": {"ZBL": -0.4, "Kr–C": 1.3, "Molière": 5.4}, "nuclear_stopping": {"N on Tc": {"energy_in_the_laboratory_eV": 3429, "eV_Å²": {"r²SCAN": 249.0, "ZBL": 248.0}}, "Tc on N": {"energy_in_the_laboratory_eV": 23970, "eV_Å²": {"r²SCAN": 1740.0, "ZBL": 1740.0}}}}]}, "electronic_states": {"about": "In r²SCAN. The screening is the energy as a share of the bare nuclei's repulsion. The spin is the excess of electrons with one spin over those with the other, or 2S. Where S² is well over S(S + 1), the determinant mixes several spin states, and its spin needn't be the true ground state's. Other methods' spins are given where their lowest configuration's differs. A dipole is positive if the second atom's end is. The next configuration's energy is over the lowest's, and is given only where one that was run lies within 1 eV. It has to differ in its numbers of σ, π, δ or φ electrons, or of doubly filled orbitals.", "values": [{"distance_Å": 0.15, "screening": 0.342, "electrons": "21 σ, 21 π, 8 δ", "spin": 2, "S²": 2.0, "highest_filled_level_eV": -3.68, "dipole_D": 0.03, "spin_in_other_methods": {"LDA": 0, "ωB97M-V": 0}, "next_configuration_eV": 0.17, "starts_tried": 11}, {"distance_Å": 0.2, "screening": 0.269, "electrons": "22 σ, 20 π, 8 δ", "spin": 0, "S²": 0.0, "highest_filled_level_eV": -3.07, "dipole_D": 1.0, "spin_in_other_methods": {"Hartree–Fock": 2}, "starts_tried": 8}, {"distance_Å": 0.25, "screening": 0.212, "electrons": "22 σ, 20 π, 8 δ", "spin": 0, "S²": 0.0, "highest_filled_level_eV": -5.54, "dipole_D": 2.28, "starts_tried": 6}, {"distance_Å": 0.3, "screening": 0.167, "electrons": "22 σ, 20 π, 8 δ", "spin": 0, "S²": 0.0, "highest_filled_level_eV": -5.32, "dipole_D": 2.25, "starts_tried": 5}, {"distance_Å": 0.35, "screening": 0.132, "electrons": "22 σ, 20 π, 8 δ", "spin": 0, "S²": 0.0, "highest_filled_level_eV": -4.94, "dipole_D": 1.86, "starts_tried": 5}, {"distance_Å": 0.4, "screening": 0.106, "electrons": "22 σ, 20 π, 8 δ", "spin": 0, "S²": 0.0, "highest_filled_level_eV": -4.6, "dipole_D": 1.06, "starts_tried": 8}, {"distance_Å": 0.45, "screening": 0.0864, "electrons": "22 σ, 20 π, 8 δ", "spin": 0, "S²": 0.0, "highest_filled_level_eV": -4.36, "dipole_D": 0.03, "starts_tried": 8}, {"distance_Å": 0.5, "screening": 0.0713, "electrons": "22 σ, 20 π, 8 δ", "spin": 0, "S²": 0.0, "highest_filled_level_eV": -4.17, "dipole_D": -0.89, "starts_tried": 8}, {"distance_Å": 0.6, "screening": 0.0484, "electrons": "22 σ, 20 π, 8 δ", "spin": 0, "S²": 0.0, "highest_filled_level_eV": -3.76, "dipole_D": -1.01, "starts_tried": 9}, {"distance_Å": 0.7, "screening": 0.0315, "electrons": "22 σ, 20 π, 8 δ", "spin": 0, "S²": 0.0, "highest_filled_level_eV": -3.14, "dipole_D": 0.52, "spin_in_other_methods": {"Hartree–Fock": 2}, "starts_tried": 14}, {"distance_Å": 0.8, "screening": 0.0196, "electrons": "22 σ, 20 π, 8 δ", "spin": 0, "S²": 0.0, "highest_filled_level_eV": -2.38, "dipole_D": 0.47, "spin_in_other_methods": {"Hartree–Fock": 2}, "next_configuration_eV": 0.69, "starts_tried": 14}, {"distance_Å": 0.9, "screening": 0.0118, "electrons": "22 σ, 20 π, 8 δ", "spin": 0, "S²": 0.0, "highest_filled_level_eV": -2.12, "dipole_D": 0.89, "spin_in_other_methods": {"Hartree–Fock": 2}, "next_configuration_eV": 0.14, "starts_tried": 16}, {"distance_Å": 1.0, "screening": 0.00672, "electrons": "23 σ, 20 π, 7 δ", "spin": 2, "S²": 2.0, "highest_filled_level_eV": -3.64, "dipole_D": -2.01, "spin_in_other_methods": {"LDA": 0, "ωB97M-V": 0, "MP2": 0}, "next_configuration_eV": 0.27, "starts_tried": 19}, {"distance_Å": 1.1, "screening": 0.00338, "electrons": "23 σ, 20 π, 7 δ", "spin": 2, "S²": 2.0, "highest_filled_level_eV": -3.91, "dipole_D": -1.2, "spin_in_other_methods": {"MP2": 0}, "next_configuration_eV": 0.59, "starts_tried": 18}, {"distance_Å": 1.2, "screening": 0.00117, "electrons": "23 σ, 20 π, 7 δ", "spin": 2, "S²": 2.0, "highest_filled_level_eV": -4.2, "dipole_D": -0.35, "spin_in_other_methods": {"MP2": 0}, "next_configuration_eV": 0.33, "starts_tried": 33}, {"distance_Å": 1.3, "screening": -0.000278, "electrons": "23 σ, 20 π, 7 δ", "spin": 2, "S²": 2.01, "highest_filled_level_eV": -4.46, "dipole_D": 0.48, "next_configuration_eV": 0.36, "starts_tried": 34}, {"distance_Å": 1.4, "screening": -0.00118, "electrons": "23 σ, 20 π, 7 δ", "spin": 2, "S²": 2.01, "highest_filled_level_eV": -4.54, "dipole_D": 1.23, "spin_in_other_methods": {"MP2": 0}, "next_configuration_eV": 0.37, "starts_tried": 32}]}, "convergence_with_the_basis": [{"distance_Å": 0.25, "r²SCAN_eV": {"double_zeta": 3693.7, "triple_zeta": 3681.1, "quadruple_zeta": 3680.0}, "triple_over_quadruple_in_%": 0.0}, {"distance_Å": 0.6, "r²SCAN_eV": {"double_zeta": 353.4, "triple_zeta": 349.5, "quadruple_zeta": 348.7}, "triple_over_quadruple_in_%": 0.2}, {"distance_Å": 1.0, "r²SCAN_eV": {"double_zeta": 30.09, "triple_zeta": 29.13, "quadruple_zeta": 28.9}, "triple_over_quadruple_in_%": 0.8}, {"distance_Å": 1.2, "r²SCAN_eV": {"double_zeta": 4.655, "triple_zeta": 4.231, "quadruple_zeta": 4.148}, "triple_over_quadruple_in_%": 2.0}], "against_VASP": {"about": "How close VASP's PAW files can come. These are other runs than those above: r²SCAN without spin and with Fermi smearing of 0.3 eV, for the pair and its atoms, so that both codes treat spin and occupations alike. The values are free energies. VASP had its PBE-made files, a cubic box of 11 Å and the stated cutoff. Its error is against PySCF with all electrons, and includes those of its frozen cores, its overlapping spheres, its cutoff and its box, and that of PySCF's basis. The box's reached 3.5% in tests with Cs, at 3 eV. VASP's error is given as a percentage only where the all-electron repulsion is over 3 eV. A null is a run that didn't converge or finish, as VASP's may not where its spheres overlap far.", "values": [{"distance_Å": 0.7, "all_electrons_eV": 189.2, "VASP_eV": {"N and Tc at 400 eV": 116.1, "N and Tc_pv at 400 eV": 211.8, "N_h_GW and Tc_sv_GW at 900 eV": 192.1}, "error_in_%": {"N and Tc at 400 eV": -38.6, "N and Tc_pv at 400 eV": 11.9, "N_h_GW and Tc_sv_GW at 900 eV": 1.5}}, {"distance_Å": 0.8, "all_electrons_eV": 100.2, "VASP_eV": {"N and Tc at 400 eV": 69.5, "N and Tc_pv at 400 eV": 123.7, "N_h_GW and Tc_sv_GW at 900 eV": 102.8}, "error_in_%": {"N and Tc at 400 eV": -30.6, "N and Tc_pv at 400 eV": 23.4, "N_h_GW and Tc_sv_GW at 900 eV": 2.6}}, {"distance_Å": 0.9, "all_electrons_eV": 50.78, "VASP_eV": {"N and Tc at 400 eV": 39.82, "N and Tc_pv at 400 eV": 68.79, "N_h_GW and Tc_sv_GW at 900 eV": 52.35}, "error_in_%": {"N and Tc at 400 eV": -21.6, "N and Tc_pv at 400 eV": 35.5, "N_h_GW and Tc_sv_GW at 900 eV": 3.1}}, {"distance_Å": 1.0, "all_electrons_eV": 23.23, "VASP_eV": {"N and Tc at 400 eV": 20.45, "N and Tc_pv at 400 eV": 34.99, "N_h_GW and Tc_sv_GW at 900 eV": 24.04}, "error_in_%": {"N and Tc at 400 eV": -12.0, "N and Tc_pv at 400 eV": 50.6, "N_h_GW and Tc_sv_GW at 900 eV": 3.5}}, {"distance_Å": 1.1, "all_electrons_eV": 7.606, "VASP_eV": {"N and Tc at 400 eV": 7.605, "N and Tc_pv at 400 eV": 14.18, "N_h_GW and Tc_sv_GW at 900 eV": 7.976}, "error_in_%": {"N and Tc at 400 eV": 0.0, "N and Tc_pv at 400 eV": 86.4, "N_h_GW and Tc_sv_GW at 900 eV": 4.9}}, {"distance_Å": 1.2, "all_electrons_eV": -1.359, "VASP_eV": {"N and Tc at 400 eV": -0.845, "N and Tc_pv at 400 eV": 1.633, "N_h_GW and Tc_sv_GW at 900 eV": -1.205}}, {"distance_Å": 1.3, "all_electrons_eV": -6.434, "VASP_eV": {"N and Tc at 400 eV": -6.09, "N and Tc_pv at 400 eV": -5.381, "N_h_GW and Tc_sv_GW at 900 eV": -6.366}}, {"distance_Å": 1.4, "all_electrons_eV": -9.112, "VASP_eV": {"N and Tc at 400 eV": -8.96, "N and Tc_pv at 400 eV": -8.864, "N_h_GW and Tc_sv_GW at 900 eV": -9.078}}, {"distance_Å": 1.5, "all_electrons_eV": -10.27, "VASP_eV": {"N and Tc at 400 eV": -10.2, "N and Tc_pv at 400 eV": -10.27, "N_h_GW and Tc_sv_GW at 900 eV": -10.25}}, {"distance_Å": 1.6, "all_electrons_eV": -10.47, "VASP_eV": {"N and Tc at 400 eV": -10.42, "N and Tc_pv at 400 eV": -10.51, "N_h_GW and Tc_sv_GW at 900 eV": -10.45}}, {"distance_Å": 1.8, "all_electrons_eV": -9.396, "VASP_eV": {"N and Tc at 400 eV": -9.358, "N and Tc_pv at 400 eV": -9.418, "N_h_GW and Tc_sv_GW at 900 eV": -9.379}}, {"distance_Å": 2.0, "all_electrons_eV": -7.647, "VASP_eV": {"N and Tc at 400 eV": -7.622, "N and Tc_pv at 400 eV": -7.653, "N_h_GW and Tc_sv_GW at 900 eV": -7.632}}]}, "notes_on_the_results": {"doubts": ["r²SCAN's lowest free Tc atom has a hybrid of s and dz², where Hartree–Fock's and CCSD(T)'s is d⁵s². So their curves end in unlike atoms, and r²SCAN's last few eV are less sure, as are the formulas' errors against them."]}, "run_times": ["a free atom's levels in PySCF, in r²SCAN and then Hartree–Fock, to choose its frozen core, 2 runs (1 atoms): 2 to 6 s each on 16 vCPUs (AMD EPYC).", "all-electron runs of a free atom in PySCF: a search of its configurations in r²SCAN, and then LDA, PBE0, ωB97M-V, Hartree–Fock, MP2 and CCSD(T), 2 runs (1 atoms): 7 to 303 s each on 16 vCPUs (AMD EPYC).", "all-electron runs of the pair at each distance in PySCF: a search of its configurations in r²SCAN, and then LDA, PBE0, ωB97M-V, Hartree–Fock, MP2 and CCSD(T) (2 atoms): 2,069 s on 32 vCPUs (Intel Xeon).", "a search of the pair's configurations, in all-electron Hartree–Fock in PySCF (2 atoms): 559 s on 16 vCPUs (AMD EPYC).", "all-electron runs of a free atom in PySCF, from each high-spin filling of its s and d orbitals: r²SCAN, LDA, PBE0, ωB97M-V, Hartree–Fock, MP2 and CCSD(T) (1 atoms): 911 s on 16 vCPUs (AMD EPYC).", "all-electron runs of the pair in PySCF, in each method, from its free atoms' Hartree–Fock orbitals (2 atoms): 471 s on 16 vCPUs (AMD EPYC).", "all-electron r²SCAN single points without spin in PySCF, of the pair and its atoms (2 atoms): 96 s on 16 vCPUs (AMD EPYC)."]}